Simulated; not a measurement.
{"formula": "Ni3P2Se8", "space_group": "P-3m1", "property": "band gap", "method": {"name": "HSE06, without phonons or spin–orbit coupling, but for the values that name the coupling", "program": "dft", "known_error": "In our tests on eight compounds of Cr, Fe, Co or Ni without moments, HSE06's gap was always wider than the measured one, by 0.5 to 2.3 eV, about as much as it lay above plain r²SCAN's."}, "notes": ["HSE06's band edges were sought on its k-mesh, at points where the ground state's bands lie at or near their edges, and where its own levels pointed to a narrower gap. So a place that symmetry doesn't fix is usually taken from those bands, and is only rough.", "Coordinates of k are in the reciprocal axes of the conventional cell."], "structure": {"cell": {"a": 7.163, "c": 6.929}, "sites": [["Ni", "3e", 0.5, 0, 0], ["P", "2d", "1/3", "2/3", 0.3543], ["Se", "2d", "1/3", "2/3", 0.6555], ["Se", "6i", 0.179, 0.821, 0.1753]], "relaxed_in": "r²SCAN+rVV10", "starting_structure": "a calculated one from the Open Quantum Materials Database"}, "values": {"band_gap_eV": 1.4, "gap_type": "indirect, but nearly direct", "valence_top_at": "A", "conduction_bottom_at": "near k = (0, 0, 0.25)", "least_direct_gap_eV": 1.43, "least_direct_gap_at": "near k = (0, 0, 0.25)", "band_gap_with_spin_orbit_eV": 1.34}, "ground_state": {"method": "r²SCAN+rVV10", "program": "dft", "energy_above_hull_meV_per_atom": 121, "band_gap_eV": 0.55, "magnetic_order": "none"}, "notes_on_the_results": {"notes": ["At their nearest, the two edges' k-points lie 0.23 Å⁻¹ apart.", "The gap with spin–orbit coupling is HSE06's, less the 0.06 eV that the coupling takes from the gap in r²SCAN on this structure."]}, "run_times": {"this_property": ["HSE06 single point with band energies (13 atoms, 4×4×4 k-mesh, bands at 7 k-points): 68 s on 16 vCPUs (AMD EPYC).", "r²SCAN single point, 2 runs (13 atoms): 9 s (48 k-points) and 14 s (144 k-points) on 4 vCPUs (AMD EPYC).", "r²SCAN single point with band energies (13 atoms, 5×5×5 k-mesh, bands at 75 k-points): 11 s on 16 vCPUs (AMD EPYC).", "r²SCAN single point with band energies (13 atoms, 5×5×5 k-mesh, bands at 18 k-points): 14 s on 4 vCPUs (AMD EPYC).", "r²SCAN+SOC single point with band energies (13 atoms, 4×4×4 k-mesh, with a search for the band edges over many further k-points): 16 s on 16 vCPUs (AMD EPYC).", "Together these used 28 vCPU-minutes.", "Of these, the runs added for a study of the band edges with spin–orbit coupling (methods run: r²SCAN, r²SCAN+SOC) used 9.7 vCPU-minutes.", "A calculation may also rest on runs that weren't added for it."]}}